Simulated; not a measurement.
{"formula": "SrIrAl11", "space_group": "C2/m", "property": "Mössbauer parameters", "of": {"nucleus": "193Ir"}, "method": {"name": "r²SCAN", "program": "dft", "known_error": "These runs use's own PAW data, which differ from the ground state's."}, "notes": ["Spin–orbit coupling is left out, which can move the gradients at and beside Ir. In our tests it moved some heavy elements' by next to nothing, and Bi's in Bi₂Se₃ by over half."], "structure": {"cell": {"a": 5.205, "b": 12.768, "c": 7.215, "beta": 110.21}, "sites": [["Sr", "2a", 0, 0, 0], ["Ir", "2d", 0, 0.5, 0.5], ["Al", "2c", 0, 0, 0.5], ["Al", "4e", 0.25, 0.25, 0], ["Al", "8j", 0.1113, 0.3887, 0.2333], ["Al", "8j", 0.182, 0.1748, 0.36]], "relaxed_in": "r²SCAN", "starting_structure": "a calculated one from the Alexandria database"}, "values": {"sites": {"Ir": {"isomer_shift_mm_per_s": 0.25, "quadrupole_splitting_mm_per_s": 0.38, "Vzz_1e21_V_per_m2": 2.48, "asymmetry": 0.01, "Vzz_axis": "at 44° to its shortest bond (to Al)"}}}, "ground_state": {"method": "r²SCAN", "program": "dft", "energy_above_hull_meV_per_atom": 65, "magnetic_order": "none"}, "notes_on_the_results": {"notes": ["The parameters are for atoms at rest. Velocities are for the γ ray of 73 keV. The splitting has the sign of eQVzz, for the ground level's tabulated quadrupole moment Q of +751 mb (Stone, IAEA, INDC(NDS)-0833, 2021).", "At Ir, a coarser mesh of k-points changes the quadrupole splitting by 0.03 mm/s.", "By Löwdin's projections in the DFT code, Ir's d orbitals hold 8.20 electrons, and dxy + dx²−y² − (dxz + dyz)/2 − dz² is −0.06, with z along the axis of Vzz. These counts move charge from anions to cations, so they compare only between sites with like neighbours, and to about 0.03 electron. A positive imbalance makes Vzz more positive, but uneven p orbitals, which aren't counted, often outweigh it.", "The isomer shift is against Ir metal, from the density at the nucleus by a straight line that is fitted to the measured shifts of 7 sites. So few sites make the known error itself unsure, and five of them are complex ions, which we calculated in salts of our own choice."]}, "run_times": {"this_property": ["r²SCAN single point with electric field gradients (13 atoms, 900 k-points): 46 s on 4 vCPUs (Intel Xeon).", "r²SCAN single point with electric field gradients on a coarser k-mesh as a check (13 atoms, 384 k-points): 1.7 min on 4 vCPUs (Intel Xeon).", "r²SCAN single point (13 atoms, 384 k-points): 11 s on 16 vCPUs (AMD EPYC).", "Together these used 13 vCPU-minutes."]}}